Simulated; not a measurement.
{"formula": "YRuCuSi2", "space_group": "I-4m2", "property": "Mössbauer parameters", "of": {"nucleus": "99Ru"}, "method": {"name": "r²SCAN", "program": "dft", "known_error": "In our tests its isomer shifts missed 11 measured ones by 0.06 mm/s on average, of a range of 1.9."}, "notes": ["The parameters are for atoms at rest. Velocities are for the γ ray of 89.4 keV. The coupling is eQVzz, for the excited level's tabulated quadrupole moment Q of +231 mb (Stone, IAEA, INDC(NDS)-0833, 2021).", "The isomer shift is against Ru metal, from the density at the nucleus by a straight line that is fitted to the measured shifts of 11 sites. Four of those are complex ions, which we calculated in salts of our own choice. We haven't compared this nucleus's calculated couplings with measured ones."], "structure": {"cell": {"a": 3.988, "c": 10.031}, "sites": [["Y", "2a", 0, 0, 0], ["Ru", "2c", 0, 0.5, 0.25], ["Cu", "2d", 0, 0.5, 0.75], ["Si", "4e", 0, 0, 0.3798]], "relaxed_in": "r²SCAN", "starting_structure": "a calculated one from the Open Quantum Materials Database"}, "values": {"sites": {"Ru": {"isomer_shift_mm_per_s": -0.3, "quadrupole_coupling_mm_per_s": -0.44, "Vzz_1e21_V_per_m2": -5.72, "asymmetry": 0, "Vzz_axis": "along c"}}}, "ground_state": {"method": "r²SCAN", "program": "dft", "energy_above_hull_meV_per_atom": 84, "magnetic_order": "none"}, "notes_on_the_results": {"notes": ["By Löwdin's projections, Ru's d orbitals hold 7.62 electrons, and dxy + dx²−y² − (dxz + dyz)/2 − dz² is −0.04, with z along the axis of Vzz. These counts move charge from anions to cations, so they compare only between sites with like neighbours, and to about 0.03 electron. A positive imbalance makes Vzz more positive, but uneven p orbitals, which aren't counted, often outweigh it."]}, "run_times": {"this_property": ["r²SCAN single point with electric field gradients, 2 runs (5 atoms): 23 s (2,304 k-points) and 45 s (5,400 k-points) on 4 vCPUs (AMD EPYC).", "r²SCAN single point (5 atoms, 1,125 k-points): 12 s on 4 vCPUs (AMD EPYC).", "Together these used 5.3 vCPU-minutes."]}}